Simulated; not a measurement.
{"formula": "Ti5Ge4", "space_group": "Pnma", "property": "a calculation that gave no result", "of": {"calculation": "the vibrations' shifts with pressure"}, "method": {"name": "the vibrations' shifts with pressure, for the crystal as relaxed in r²SCAN", "program": "dft"}, "structure": {"cell": {"a": 6.651, "b": 12.793, "c": 6.757}, "sites": [["Ti", "4c", 0.1746, 0.25, 0.0033], ["Ti", "8d", 0.0142, 0.094, 0.6783], ["Ti", "8d", 0.1484, 0.6256, 0.8338], ["Ge", "4c", 0.0476, 0.25, 0.3887], ["Ge", "4c", 0.3182, 0.25, 0.6511], ["Ge", "8d", 0.1936, 0.0396, 0.037]], "relaxed_in": "r²SCAN", "starting_structure": "a calculated one from the Materials Project"}, "ground_state": {"method": "r²SCAN", "program": "dft", "energy_above_hull_meV_per_atom": 0, "magnetic_order": "none"}, "notes_on_the_results": {"notes": ["It was stopped before it finished."]}, "run_times": {"this_calculation": ["r²SCAN relaxation in a fixed cell, 6 runs (36 atoms, 180 k-points): from 45 s (3 steps) to 3.2 min (4 steps) on 16 vCPUs, summing to 11 min.", "r²SCAN DFPT Γ-point phonons with their ground state, unfinished (36 atoms, 180 k-points): 5.0 h on 32 vCPUs (Intel Xeon).", "Together these used 163 vCPU-hours."]}}